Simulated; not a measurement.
{"formula": "Na2PbUF8", "space_group": "Pmmm", "property": "altermagnetism and spin splitting", "method": {"name": "r²SCAN+U (U = 1 eV on uranium)", "program": "dft", "known_error": "Its classing of a given order agreed with a second analysis for all 137 antiferromagnets in our tests, so it is as sure as the calculated order and structure."}, "notes": ["These values belong to the calculated collinear order, which may well not be the real one, and another order would have others.", "In the calculated order, spins are opposed in all of the U–U pairs at 4.01 Å and in none at 5.62 Å. The real crystal's pattern can be another.", "The values leave out spin–orbit coupling.", "The remaining notes are on the crystal's structure and ground state.", "The moments on uranium are the spins alone, without the orbital moment, which opposes the spin and is usually as large or larger. The real moments on uranium, and their order, may be quite different, or they may vanish.", "In our tests on UO₂, CeO₂ and CeF₃, the gap in r²SCAN+U was about 1 to 3 eV too narrow (against the measured gaps in Chen and Kaltsoyannis, J. Phys. Chem. C 126, 11426, 2022; Lukens et al., Chemical Science, 2023; and Itoh et al., Journal of Luminescence, 2009).", "With spin–orbit coupling a gap in r²SCAN+U is usually too narrow, so it needn't be nearer the real one than the gap without.", "r²SCAN+U can choose the wrong magnetic order, or give one to a crystal that really has none."], "values": {"is_altermagnet": false, "largest_spin_moment_within_a_sphere_μB": 1.68}, "structure": {"cell": {"a": 4.012, "b": 5.616, "c": 7.987}, "sites": [["Na", "2q", 0, 0, 0.232], ["Pb", "1f", 0.5, 0.5, 0], ["U", "1h", 0.5, 0.5, 0.5], ["F", "2m", 0, 0.2448, 0], ["F", "2n", 0, 0.2764, 0.5], ["F", "4v", 0.5, 0.2555, 0.2811]], "relaxed_in": "r²SCAN+U (U = 1 eV on uranium)", "starting_structure": "a calculated one from the Alexandria database"}, "ground_state": {"method": "r²SCAN+U", "program": "dft", "energy_above_hull_meV_per_atom": 35, "magnetic_order": "antiferromagnetic"}, "notes_on_the_results": {"notes": ["It isn't an altermagnet, since a translation takes one spin's atoms to the other's, which makes the two spins' bands the same at every k-point. None of the orders that were searched is one."]}}